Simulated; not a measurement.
{"formula": "ZrCuZn11", "space_group": "C2/m", "property": "plasma frequency and Fermi velocity", "method": {"name": "r²SCAN", "program": "The DFT code and BoltzTraP2 26.3.1", "known_error": "In our tests on 28 metals, its plasma frequencies missed the measured ones by 13% in the median and were mostly too high, most of all in the magnets Fe and FeSn, at 1.7 and 2.6 times the measured."}, "notes": ["BoltzTraP2 interpolated the bands from 318 irreducible k-points. The sums over the Fermi surface are at 300 K, without spin–orbit coupling. The plasma frequency is Drude's, unscreened. All electrons are taken to have one mean free path λ, which isn't calculated. Correlations that make electrons heavier are left out."], "structure": {"cell": {"a": 5.031, "b": 12.16, "c": 6.576, "beta": 112.31}, "sites": [["Zr", "2a", 0, 0, 0], ["Cu", "2d", 0, 0.5, 0.5], ["Zn", "2c", 0, 0, 0.5], ["Zn", "4e", 0.25, 0.25, 0], ["Zn", "8j", 0.1037, 0.3944, 0.2148], ["Zn", "8j", 0.1854, 0.1734, 0.3539]], "relaxed_in": "r²SCAN", "starting_structure": "a calculated one from the Alexandria database"}, "values": {"plasma_frequency_eV": 4.91, "rms_fermi_velocity_1e5_m_per_s": 8.52, "resistivity_times_mean_free_path_1e-16_ohm_m2": 18.6, "lowest_plasma_frequency_eV": 4.07, "highest_plasma_frequency_eV": 6.22, "resistivity_times_mean_free_path_along_best_axis_1e-16_ohm_m2": 11.5, "resistivity_times_mean_free_path_along_worst_axis_1e-16_ohm_m2": 27.4}, "ground_state": {"method": "r²SCAN", "program": "dft", "energy_above_hull_meV_per_atom": 0, "magnetic_order": "none"}, "notes_on_the_results": {"notes": ["The plasma frequency is 6.22 eV along a, 4.15 normal to the ab plane and 4.07 along b, with a root mean square of 4.91. On their own k-mesh, these sums have 0.18 states per eV and atom at the Fermi level.", "The resistivity times λ is 11.5 × 10⁻¹⁶ Ω m² along a, 26.0 normal to the ab plane and 27.4 along b, with a harmonic mean of 18.6."]}, "run_times": {"this_property": ["r²SCAN single point with band energies, 3 runs (13 atoms, 288 k-points): from 16 s (bands at 124 k-points) to 23 s (bands at 318 k-points) on 16 vCPUs (AMD EPYC), summing to 59 s.", "BoltzTraP2, band interpolation and Boltzmann transport, 2 runs (13 atoms, 5 bands): 8 s (124 irreducible k-points) and 8 s (318 irreducible k-points) on 4 vCPUs (AMD EPYC).", "Together these used 17 vCPU-minutes."]}}